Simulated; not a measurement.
{"title": "The resistivity that dilute S adds to Au", "method": "Plane-wave PAW DFT in our DFT code, at 570 eV with a Fermi–Dirac smearing of 0.1 eV. In a small cell of 64 sites, r²SCAN relaxed each defect from one or more shaken starts with no symmetry, and the lowest end was searched for lower electronic and magnetic states in each functional but LAK, which is run without spin, and only where r²SCAN finds no moment. A moment that gains under 0.01 eV is dropped. That form, and up to two within 0.2 eV of it, were then relaxed with their symmetry held in a large cell of 216 sites at the crystal's own lattice, which chose between them. The resistivity is that of a lone defect in the infinite metal, to all orders in the large cell's self-consistent potential (on 3×3×3 k-points), and is averaged over its equivalent sites and orientations. One at.% is one defect for each 100 of the crystal's atoms. PBEsol, RPBE and LAK take the same structure, scaled to their own volume of the crystal. It's the cold, dilute limit, with no phonons, clusters or Kondo effect, and with no spin–orbit coupling unless that is named.", "our tests": "In our r²SCAN tests on about ten symmetric defects in six good metals, a denser mesh or a smearing of 0.04 eV changed the resistivity by at most 2%, and a cell of half the size by at most 4% (or 5% for one very weak scatterer). On 28 impurities' places, about twice as many fresh starts of the same kinds found nothing lower by more than about 0.01 eV, but other kinds of start often did. The functionals' spread is no bound on the error. Every guest between the sites also had a separate search, which began with it in a host atom's place. That found a lower form for about one in twelve, all in compounds, and their records give that form or tell of it. About half of all the guests between the sites also had a wider search in VASP, which led to a form lower than ours for about 4% of them, so some of the rest probably have one too. Where H, B, C, N, O, F, P, S, Cl or Ar stands for a host atom, it was also searched from farther off that site. That found a lower form or pair at about one site in five, as their records say. Other guests had that search only in a few roomy hosts. About 600 of the searched sites also had a wider search in VASP, which led to a still lower form or pair at about 4% of them, so some of the rest probably have one too.", "lab check": "This method passed its lab check on elemental metals. The main method differed from the measured residual resistivities of 67 solutes and vacancies, in 12 elemental metals, by 30% on average, where our limit for passing is 35%. The 6 vacancies were off by a factor of 1.6 on average (5 too high), and the 12 solutes in cobalt by a factor of 1.6 on average (11 too low). The worst was a magnetic solute, too low by a factor of 4.9 in r²SCAN, but within a quarter in three other functionals. The main method differed from 6 less certain values, among them Ru's only two, by a factor of 2.3 on average. We found no measurement for Rh, Ir or a compound.", "host": {"formula": "Au", "structure": "fcc", "space group": "Fm-3m (225)", "a, b and c in r²SCAN, Å": [4.124, 4.124, 4.124]}, "defects": [{"defect": "S between the sites", "the added resistivity in the dilute limit, in µΩ·cm per at.%, as a mean over directions": {"r²SCAN": 9.66, "PBEsol": 9.64, "RPBE": 9.63, "LAK": 9.52}, "the methods' range, as % of their mean": 1, "that resistivity from the small cell, in r²SCAN": {"relaxed": 9.62, "relaxed, with spin–orbit coupling": 9.78}, "the relaxed defect, in r²SCAN": {"nearest atoms' distances from it, Å (and those of their sites in the perfect crystal)": ["4 Au at 2.30 (1.79)"], "largest move of a host atom, Å": 0.52, "swelling of the crystal at a fixed number of sites, Å³, from the stress": 31.9, "Bader charge, e": -0.25}, "search": {"starts": 5, "of which ended in this form": 2, "next lowest ends, in r²SCAN": [{"eV higher, in the large cell": 0.24, "nearest atoms": {"Au": 6}, "shortest distance, Å": 2.44}]}, "doubts": ["Some of these results are doubtful; see the notes after them."], "notes_on_the_results": {"doubts": ["Its r²SCAN energy of formation is about 0.5 eV lower than in the small cell, and so may not have converged."]}}, {"defect": "S bound to a vacancy on the Au site", "the added resistivity in the dilute limit, in µΩ·cm per at.%, as a mean over directions": {"r²SCAN": 10.2, "PBEsol": 10.6, "RPBE": 10.4, "LAK": 9.54}, "the methods' range, as % of their mean": 10, "that resistivity from the small cell, in r²SCAN": {"relaxed": 10.2, "with the host's atoms left on their sites": 10.3, "relaxed, with spin–orbit coupling": 10.6}, "the relaxed defect, in r²SCAN": {"nearest atoms' distances from it, Å (and those of their sites in the perfect crystal)": ["3 Au at 2.49 (2.35)", "6 Au at 3.04 (3.01)"], "largest move of a host atom, Å": 0.16, "distance from the site's middle, Å": 0.74, "swelling of the crystal at a fixed number of sites, Å³, from the stress": 5.1, "Bader charge, e": -0.33}, "search": {"starts": 2, "of which ended in this form": 2}}], "where it sits": {"about": "Each place's energy over the lowest one's, in eV, with any host atom that it replaces returned to the crystal. Vibrations are left out, and this doesn't say how much dissolves.", "between the sites": {"r²SCAN": 1.01, "PBEsol": 1.34, "RPBE": 0.84}, "bound to a vacancy on the Au site": {"r²SCAN": 0.0, "PBEsol": 0.0, "RPBE": 0.0}}, "series": ["The resistivity of S between the sites in conductors for wiring", "The resistivity of foreign atoms between the sites of Au", "The resistivity of S in place of an atom in conductors for wiring", "The resistivity of foreign atoms on the Au site of Au"], "structures, in r²SCAN": {"crystal": {"primitive vectors, Å": [[0.0, 2.0622, 2.0622], [2.0622, 0.0, 2.0622], [2.0622, 2.0622, 0.0]], "atoms, Å": ["Au 0 0 0"], "supercell, in primitive vectors": [[6, 0, 0], [0, 6, 0], [0, 0, 6]]}, "S between the sites": {"place in the crystal, Å": [1.031, 1.031, 1.031], "nearest atoms, from there": ["S 0 0 0", "Au -1.329 -1.329 -1.329", "Au 1.329 1.329 -1.329", "Au 1.329 -1.329 1.329", "Au -1.329 1.329 1.329", "Au 3.126 1.04 1.04", "Au -1.04 -3.126 1.04", "Au -1.04 1.04 -3.126", "Au 1.04 3.126 1.04", "Au -3.126 -1.04 1.04", "Au 1.04 1.04 3.126", "Au -1.04 -1.04 3.126", "Au -3.126 1.04 -1.04", "Au -1.04 3.126 -1.04", "Au 1.04 -1.04 -3.126", "Au 1.04 -3.126 -1.04", "Au 3.126 -1.04 -1.04"]}, "S bound to a vacancy on the Au site": {"place in the crystal, Å": [0.0, 0.0, 0.0], "nearest atoms, from there": ["S 0.427 0.427 0.427", "Au -2.029 -2.029 0.008", "Au -2.029 0.008 -2.029", "Au 0.008 -2.029 -2.029", "Au -0.015 -2.092 2.073", "Au -0.015 2.073 -2.092", "Au -2.092 -0.015 2.073", "Au -2.092 2.073 -0.015", "Au 2.073 -0.015 -2.092", "Au 2.073 -2.092 -0.015", "Au 2.147 2.147 -0.104", "Au 2.147 -0.104 2.147", "Au -0.104 2.147 2.147", "Au -4.11 -0.002 -0.002", "Au -0.002 -4.11 -0.002", "Au -0.002 -0.002 -4.11", "Au -0.014 -0.014 4.146", "Au -0.014 4.146 -0.014", "Au 4.146 -0.014 -0.014", "Au -4.104 -2.049 -2.049", "Au -2.049 -4.104 -2.049", "Au -2.049 -2.049 -4.104", "Au 4.118 2.051 2.051", "Au 2.051 4.118 2.051", "Au 2.051 2.051 4.118"]}}, "run_times": ["r²SCAN relaxation of the perfect crystal in our DFT code (1 atoms): 6 s on 8 vCPUs (AMD EPYC).", "r²SCAN relaxations from several starts, without symmetry, in our DFT code, 2 runs (64 to 65 atoms): 640 to 3,464 s each on 16 vCPUs (AMD EPYC, AMD EPYC 9755).", "r²SCAN relaxation in our DFT code, 2 runs (217 atoms): 294 to 466 s each on 16 vCPUs (AMD EPYC 9755).", "r²SCAN search for lower electronic states in our DFT code, 2 runs (64 to 65 atoms): 642 to 678 s each on 16 vCPUs (AMD EPYC 9755, AMD EPYC 9R45).", "PBEsol stresses of the perfect crystal, for its volume, in our DFT code (1 atoms): 8 s on 8 vCPUs (AMD EPYC).", "PBEsol search for lower electronic states in our DFT code, 2 runs (64 to 65 atoms): 212 to 301 s each on 16 vCPUs (AMD EPYC 9R45, Intel Xeon 6975P-C).", "RPBE stresses of the perfect crystal, for its volume, in our DFT code (1 atoms): 7 s on 8 vCPUs (AMD EPYC).", "RPBE search for lower electronic states in our DFT code, 2 runs (64 to 65 atoms): 455 to 487 s each on 16 vCPUs (AMD EPYC 9755, Intel Xeon 6975P-C).", "r²SCAN residual resistivity in our DFT code, in which at least one calculation stopped for want of memory: 1,156 s on 16 vCPUs (AMD EPYC 9755).", "r²SCAN residual resistivity in our DFT code (217 atoms): 27 s on one H100.", "PBEsol residual resistivity in our DFT code (217 atoms): 691 s on 16 vCPUs (Intel Xeon 6975P-C).", "RPBE residual resistivity in our DFT code (217 atoms): 590 s on 16 vCPUs (Intel Xeon 6975P-C).", "LAK stresses of the perfect crystal, for its volume, in our DFT code (1 atoms): 8 s on 8 vCPUs (AMD EPYC).", "LAK residual resistivity in our DFT code, in which at least one calculation stopped for want of memory, 2 runs: 302 to 370 s each on 16 vCPUs (Intel Xeon 6975P-C).", "LAK residual resistivity in our DFT code, 2 runs (216 to 217 atoms): 29 to 33 s each on one H100.", "r²SCAN residual resistivity in our DFT code, 4 runs (64 to 216 atoms): 94 to 564 s each on 16 vCPUs (AMD EPYC 9755, AMD EPYC 9R45, Intel Xeon 6975P-C).", "r²SCAN+SOC residual resistivity in our DFT code (65 atoms): 994 s on 16 vCPUs (AMD EPYC 9755).", "r²SCAN single point on the perfect supercell in our DFT code, 2 runs (64 to 216 atoms): 9 to 93 s each on 16 vCPUs (AMD EPYC, Intel Xeon).", "PBEsol single point on the perfect supercell in our DFT code (216 atoms): 62 s on 16 vCPUs (Intel Xeon).", "RPBE single point on the perfect supercell in our DFT code (216 atoms): 108 s on 16 vCPUs (Intel Xeon Platinum 8259CL).", "r²SCAN stresses of the perfect crystal, for its volume, in our DFT code (1 atoms): 6 s on 8 vCPUs (AMD EPYC).", "r²SCAN relaxation in our DFT code, in which at least one calculation stopped for want of memory: 683 s on 16 vCPUs (AMD EPYC 9755).", "r²SCAN relaxation in our DFT code (216 atoms): 43 s on one H100.", "PBEsol residual resistivity in our DFT code, in which at least one calculation stopped for want of memory: 989 s on 16 vCPUs (AMD EPYC 9755).", "PBEsol residual resistivity in our DFT code (216 atoms): 28 s on one H100.", "RPBE residual resistivity in our DFT code, in which at least one calculation stopped for want of memory: 531 s on 16 vCPUs (Intel Xeon 6975P-C).", "RPBE residual resistivity in our DFT code (216 atoms): 26 s on one H100.", "r²SCAN+SOC residual resistivity in our DFT code, in which at least one calculation stopped for want of memory: 1,416 s on 16 vCPUs (AMD EPYC 9755).", "r²SCAN+SOC residual resistivity in our DFT code (64 atoms): 39 s on one H100."]}